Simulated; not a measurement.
{"series": "recombinative desorption, as the site's atoms change (reaction: H* + H* → H₂(g); crystal: Ge; face: (110); cover of the other sites: H; site: two top atoms that face each other across a trough)", "what_changes": "the site's atoms", "about": "These values are gathered from the members' own records, and the series may have further members that aren't given here. A pair of members is compared in the methods that have both. The methods disagree on it if two put it in opposite orders, each by more than any stated margin, and it's otherwise too close to tell if one is within that margin. Signs are counted likewise. A percentage is null where the mean size is within the margin. Agreement between methods doesn't show that they're right.", "quantities": [{"quantity": "the barrier from the lowest earlier minimum on the surface to the saddle, in eV", "methods_and_checks": [{"for": ["at two top atoms that face each other across a trough (Ge–H and Ge–H)"], "about": "Plane-wave PAW DFT on slabs in the DFT code, with no zero-point terms. A learned potential proposed the structures, r²SCAN+rVV10 converged them, and any other method is a single point on those. This sort of step missed our check against measurements. Against 6 measured barriers to the desorption of H₂ from Si, Ge and diamond, and of HCl and HBr from Ge, with zero-point terms added and the lowest of our mechanisms for each, r²SCAN+rVV10 was off by 0.33 eV on average (15% of their mean size), and too high in 4. On the same structures the error was 0.34 eV (15%) in HSE06-D3(BJ), 0.43 eV (19%) in rev-vdW-DF2, 0.49 eV (21%) in RPBE. Of 8 differences over 0.3 eV between those cases, r²SCAN+rVV10 had the right sign in 8, and was off by 0.63 eV (39%) on average. Most of the references rest on desorption peaks with an assumed prefactor, and are uncertain by about 15%. The largest misses, on diamond, are each for one mechanism. RPBE has no dispersion term, so can put a state that dispersion binds, as it does a large adsorbed molecule, far too high. The methods' agreement is therefore also counted without it."}, {"for": ["at two top atoms that face each other across a trough (Ge–H and Sn–H)"], "about": "Plane-wave PAW DFT on slabs in the DFT code, with no zero-point terms. A learned potential proposed the structures, r²SCAN+rVV10 converged them, and any other method is a single point on those. This sort of step missed our check against measurements. Against 6 measured barriers to the desorption of H₂ from Si, Ge and diamond, and of HCl and HBr from Ge, with zero-point terms added and the lowest of our mechanisms for each, r²SCAN+rVV10 was off by 0.33 eV on average (15% of their mean size), and too high in 4. On the same structures the error was 0.34 eV (15%) in HSE06-D3(BJ), 0.43 eV (19%) in rev-vdW-DF2, 0.49 eV (21%) in RPBE. Of 8 differences over 0.3 eV between those cases, r²SCAN+rVV10 had the right sign in 8, and was off by 0.63 eV (39%) on average. Most of the references rest on desorption peaks with an assumed prefactor, and are uncertain by about 15%. The largest misses, on diamond, are each for one mechanism. RPBE has no dispersion term, so can put a state that dispersion binds, as it does a large adsorbed molecule, far too high. The methods' agreement is therefore also counted without it. A value “on a cluster” is a hybrid's on the slab, corrected to the named method on a cluster that is cut from it, and so isn't independent of that hybrid's."}], "members": [{"member": "at two top atoms that face each other across a trough (Ge–H and Ge–H)", "r²SCAN+rVV10": 1.73, "HSE06-D3(BJ)": 1.77, "rev-vdW-DF2": 1.47, "RPBE": 1.5}, {"member": "at two top atoms that face each other across a trough (Ge–H and Sn–H)", "r²SCAN+rVV10": 1.37, "HSE06-D3(BJ)": 1.39, "rev-vdW-DF2": 0.93, "RPBE": 0.97, "ωB97M-V on a cluster": 1.73}], "agreement": {"margin": 0.03, "all methods but RPBE and ωB97M-V on a cluster": {"on_each_member's_sign": {"agree": 2, "disagree": 0}, "on_each_pair's_order": {"agree": 1, "disagree": 0}}, "all methods": {"on_each_member's_sign": {"agree": 2, "disagree": 0}, "on_each_pair's_order": {"agree": 1, "disagree": 0}}, "HSE06-D3(BJ) against r²SCAN+rVV10": {"on_each_member's_sign": {"agree": 2, "disagree": 0}, "on_each_pair's_order": {"agree": 1, "disagree": 0}, "mean_difference": 0.03, "mean_absolute_difference_as_percent_of_the_mean_size": 1.9, "mean_absolute_difference_in_changes_between_members_as_percent_of_their_mean_size": 5.6}, "rev-vdW-DF2 against r²SCAN+rVV10": {"on_each_member's_sign": {"agree": 2, "disagree": 0}, "on_each_pair's_order": {"agree": 1, "disagree": 0}, "mean_difference": -0.35, "mean_absolute_difference_as_percent_of_the_mean_size": 22.6, "mean_absolute_difference_in_changes_between_members_as_percent_of_their_mean_size": 50.0}, "RPBE against r²SCAN+rVV10": {"on_each_member's_sign": {"agree": 2, "disagree": 0}, "on_each_pair's_order": {"agree": 1, "disagree": 0}, "mean_difference": -0.315, "mean_absolute_difference_as_percent_of_the_mean_size": 20.3, "mean_absolute_difference_in_changes_between_members_as_percent_of_their_mean_size": 47.2}}}, {"quantity": "the largest rise on the whole way from the reactants to the products, any desorption included, in eV", "methods_and_checks": [{"for": ["at two top atoms that face each other across a trough (Ge–H and Ge–H)"], "about": "Plane-wave PAW DFT on slabs in the DFT code, with no zero-point terms. A learned potential proposed the structures, r²SCAN+rVV10 converged them, and any other method is a single point on those. This sort of step missed our check against measurements. Against 6 measured barriers to the desorption of H₂ from Si, Ge and diamond, and of HCl and HBr from Ge, with zero-point terms added and the lowest of our mechanisms for each, r²SCAN+rVV10 was off by 0.33 eV on average (15% of their mean size), and too high in 4. On the same structures the error was 0.34 eV (15%) in HSE06-D3(BJ), 0.43 eV (19%) in rev-vdW-DF2, 0.49 eV (21%) in RPBE. Of 8 differences over 0.3 eV between those cases, r²SCAN+rVV10 had the right sign in 8, and was off by 0.63 eV (39%) on average. Most of the references rest on desorption peaks with an assumed prefactor, and are uncertain by about 15%. The largest misses, on diamond, are each for one mechanism. RPBE has no dispersion term, so can put a state that dispersion binds, as it does a large adsorbed molecule, far too high. The methods' agreement is therefore also counted without it."}, {"for": ["at two top atoms that face each other across a trough (Ge–H and Sn–H)"], "about": "Plane-wave PAW DFT on slabs in the DFT code, with no zero-point terms. A learned potential proposed the structures, r²SCAN+rVV10 converged them, and any other method is a single point on those. This sort of step missed our check against measurements. Against 6 measured barriers to the desorption of H₂ from Si, Ge and diamond, and of HCl and HBr from Ge, with zero-point terms added and the lowest of our mechanisms for each, r²SCAN+rVV10 was off by 0.33 eV on average (15% of their mean size), and too high in 4. On the same structures the error was 0.34 eV (15%) in HSE06-D3(BJ), 0.43 eV (19%) in rev-vdW-DF2, 0.49 eV (21%) in RPBE. Of 8 differences over 0.3 eV between those cases, r²SCAN+rVV10 had the right sign in 8, and was off by 0.63 eV (39%) on average. Most of the references rest on desorption peaks with an assumed prefactor, and are uncertain by about 15%. The largest misses, on diamond, are each for one mechanism. RPBE has no dispersion term, so can put a state that dispersion binds, as it does a large adsorbed molecule, far too high. The methods' agreement is therefore also counted without it. A value “on a cluster” is a hybrid's on the slab, corrected to the named method on a cluster that is cut from it, and so isn't independent of that hybrid's."}], "members": [{"member": "at two top atoms that face each other across a trough (Ge–H and Ge–H)", "r²SCAN+rVV10": 1.73, "HSE06-D3(BJ)": 1.77, "rev-vdW-DF2": 1.47, "RPBE": 1.5}, {"member": "at two top atoms that face each other across a trough (Ge–H and Sn–H)", "r²SCAN+rVV10": 1.37, "HSE06-D3(BJ)": 1.44, "rev-vdW-DF2": 0.93, "RPBE": 0.97, "ωB97M-V on a cluster": 1.83}], "agreement": {"margin": 0.03, "all methods but RPBE and ωB97M-V on a cluster": {"on_each_member's_sign": {"agree": 2, "disagree": 0}, "on_each_pair's_order": {"agree": 1, "disagree": 0}}, "all methods": {"on_each_member's_sign": {"agree": 2, "disagree": 0}, "on_each_pair's_order": {"agree": 1, "disagree": 0}}, "HSE06-D3(BJ) against r²SCAN+rVV10": {"on_each_member's_sign": {"agree": 2, "disagree": 0}, "on_each_pair's_order": {"agree": 1, "disagree": 0}, "mean_difference": 0.055, "mean_absolute_difference_as_percent_of_the_mean_size": 3.5, "mean_absolute_difference_in_changes_between_members_as_percent_of_their_mean_size": 8.3}, "rev-vdW-DF2 against r²SCAN+rVV10": {"on_each_member's_sign": {"agree": 2, "disagree": 0}, "on_each_pair's_order": {"agree": 1, "disagree": 0}, "mean_difference": -0.35, "mean_absolute_difference_as_percent_of_the_mean_size": 22.6, "mean_absolute_difference_in_changes_between_members_as_percent_of_their_mean_size": 50.0}, "RPBE against r²SCAN+rVV10": {"on_each_member's_sign": {"agree": 2, "disagree": 0}, "on_each_pair's_order": {"agree": 1, "disagree": 0}, "mean_difference": -0.315, "mean_absolute_difference_as_percent_of_the_mean_size": 20.3, "mean_absolute_difference_in_changes_between_members_as_percent_of_their_mean_size": 47.2}}}, {"quantity": "the reaction energy, in eV", "methods_and_checks": [{"for": ["at two top atoms that face each other across a trough (Ge–H and Ge–H)"], "about": "Plane-wave PAW DFT on slabs in the DFT code, with no zero-point terms. A learned potential proposed the structures, r²SCAN+rVV10 converged them, and any other method is a single point on those. This sort of step missed our check against measurements. Against 6 measured barriers to the desorption of H₂ from Si, Ge and diamond, and of HCl and HBr from Ge, with zero-point terms added and the lowest of our mechanisms for each, r²SCAN+rVV10 was off by 0.33 eV on average (15% of their mean size), and too high in 4. On the same structures the error was 0.34 eV (15%) in HSE06-D3(BJ), 0.43 eV (19%) in rev-vdW-DF2, 0.49 eV (21%) in RPBE. Of 8 differences over 0.3 eV between those cases, r²SCAN+rVV10 had the right sign in 8, and was off by 0.63 eV (39%) on average. Most of the references rest on desorption peaks with an assumed prefactor, and are uncertain by about 15%. The largest misses, on diamond, are each for one mechanism. RPBE has no dispersion term, so can put a state that dispersion binds, as it does a large adsorbed molecule, far too high. The methods' agreement is therefore also counted without it."}, {"for": ["at two top atoms that face each other across a trough (Ge–H and Sn–H)"], "about": "Plane-wave PAW DFT on slabs in the DFT code, with no zero-point terms. A learned potential proposed the structures, r²SCAN+rVV10 converged them, and any other method is a single point on those. This sort of step missed our check against measurements. Against 6 measured barriers to the desorption of H₂ from Si, Ge and diamond, and of HCl and HBr from Ge, with zero-point terms added and the lowest of our mechanisms for each, r²SCAN+rVV10 was off by 0.33 eV on average (15% of their mean size), and too high in 4. On the same structures the error was 0.34 eV (15%) in HSE06-D3(BJ), 0.43 eV (19%) in rev-vdW-DF2, 0.49 eV (21%) in RPBE. Of 8 differences over 0.3 eV between those cases, r²SCAN+rVV10 had the right sign in 8, and was off by 0.63 eV (39%) on average. Most of the references rest on desorption peaks with an assumed prefactor, and are uncertain by about 15%. The largest misses, on diamond, are each for one mechanism. RPBE has no dispersion term, so can put a state that dispersion binds, as it does a large adsorbed molecule, far too high. The methods' agreement is therefore also counted without it. A value “on a cluster” is a hybrid's on the slab, corrected to the named method on a cluster that is cut from it, and so isn't independent of that hybrid's."}], "members": [{"member": "at two top atoms that face each other across a trough (Ge–H and Ge–H)", "r²SCAN+rVV10": 1.65, "HSE06-D3(BJ)": 1.74, "rev-vdW-DF2": 1.4, "RPBE": 1.26}, {"member": "at two top atoms that face each other across a trough (Ge–H and Sn–H)", "r²SCAN+rVV10": 1.33, "HSE06-D3(BJ)": 1.44, "rev-vdW-DF2": 0.85, "RPBE": 0.75, "ωB97M-V on a cluster": 1.83}], "agreement": {"margin": 0.03, "all methods but RPBE and ωB97M-V on a cluster": {"on_each_member's_sign": {"agree": 2, "disagree": 0}, "on_each_pair's_order": {"agree": 1, "disagree": 0}}, "all methods": {"on_each_member's_sign": {"agree": 2, "disagree": 0}, "on_each_pair's_order": {"agree": 1, "disagree": 0}}, "HSE06-D3(BJ) against r²SCAN+rVV10": {"on_each_member's_sign": {"agree": 2, "disagree": 0}, "on_each_pair's_order": {"agree": 1, "disagree": 0}, "mean_difference": 0.1, "mean_absolute_difference_as_percent_of_the_mean_size": 6.7, "mean_absolute_difference_in_changes_between_members_as_percent_of_their_mean_size": 6.2}, "rev-vdW-DF2 against r²SCAN+rVV10": {"on_each_member's_sign": {"agree": 2, "disagree": 0}, "on_each_pair's_order": {"agree": 1, "disagree": 0}, "mean_difference": -0.365, "mean_absolute_difference_as_percent_of_the_mean_size": 24.5, "mean_absolute_difference_in_changes_between_members_as_percent_of_their_mean_size": 71.9}, "RPBE against r²SCAN+rVV10": {"on_each_member's_sign": {"agree": 2, "disagree": 0}, "on_each_pair's_order": {"agree": 1, "disagree": 0}, "mean_difference": -0.485, "mean_absolute_difference_as_percent_of_the_mean_size": 32.6, "mean_absolute_difference_in_changes_between_members_as_percent_of_their_mean_size": 59.4}}}]}